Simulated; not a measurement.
{"formula": "Zr2SeS3", "space_group": "C2/m", "property": "doping limits", "method": {"name": "r²SCAN+rVV10 supercells of the charged native defects, at one k-point, corrected for their size, and set against HSE06's band edges", "program": "VASP 6.6.1, with our DFT code for the band edges and the permittivity, and pydefect 0.10.1 for the correction", "known_error": "Where two crystals' limits differed by 0.75 eV or more, the one with the lower value had reached the higher measured carrier density in 26 of 26 p-type pairs, mostly against three oxides, and 36 of 47 n-type ones, and in wide gaps the limits can be too hopeful by 0.7 eV or more."}, "notes": ["The limits are from vacancies of Zr, Se and S; interstitial Zr, Se and S; the antisites S on Zr, Se on Zr, Zr on S and Zr on Se. Net charges are in brackets, with any spin. With its electrons paired, each is taken at its usual charges, or, if it has none, at growing charges of both signs, up to one that is too great for it, and beyond 4 only as far as its ions' full charges lead. Unpaired electrons are tried where one of those states has a level for them. A listed state needn't be the defect's stable one anywhere in the gap, and at a high charge may include carriers that the host traps beside it. The supercell has 48 atoms, and its images lie 9.8 Å apart. There, at one mean-value k-point, away from Γ, VASP relaxed 81 defect structures with PBEsol, and then, with r²SCAN+rVV10, each defect's best at each charge that it held. A relaxation stops, often at its first step in the second functional, once it is predicted to gain under 4 meV more in the first or 8 meV in the second, and that gain is counted. One that runs out of steps may have up to 50 meV left. The size correction (after Kumagai and Oba) uses a static permittivity of 5 to 46 by axis.", "A limit is the Fermi level at which the first of these native defects costs nothing, and says nothing of whether a dopant dissolves or is shallow."], "caution": "The crystal's structure or ground state is in some doubt; see the notes after the results.", "values": {"host_band_gap_eV": 1.34, "p_type_limit_above_valence_band_eV": 0.68, "n_type_limit_below_conduction_band_eV": -0.79, "growth_for_these_limits": "the best for each doping"}, "structure": {"cell": {"a": 16.075, "b": 3.707, "c": 12.832, "beta": 130.54}, "sites": [["Zr", "4i", 0.2457, 0, 0.1206], ["Zr", "4i", 0.2528, 0, 0.626], ["Se", "4i", 0.1209, 0, 0.6865], ["S", "4i", 0.1314, 0, 0.1949], ["S", "4i", 0.3677, 0, 0.0549], ["S", "4i", 0.3662, 0, 0.5518]], "relaxed_in": "r²SCAN+rVV10", "starting_structure": "a calculated one from the Alexandria database"}, "ground_state": {"method": "r²SCAN+rVV10", "program": "our DFT code", "energy_above_hull_meV_per_atom": 10, "magnetic_order": "none"}, "notes_on_the_results": {"notes": ["Aligned by the mean electrostatic potential, HSE06's valence-band top lies 0.24 eV below r²SCAN+rVV10's, and its conduction-band bottom 0.18 eV above r²SCAN+rVV10's, whose gap is 0.92 eV with the supercell's settings. The chemical potentials are bounded by the crystal's competing phases, calculated in our DFT code with r²SCAN+rVV10 at 0 K. Any lower form of its own formula is ignored. These energies put the crystal 10 meV per atom above its competing phases of other formulas, which is within the functional's error, so it is taken as level with them, which narrows the chemical potentials' range or fixes them.", "p-type limit: 0.68 eV, counted from the valence-band top into the gap. With the Fermi level there, interstitial Zr (4+) costs nothing. This is with chemical potentials, counted from the elements at 0 K, of −4.17 eV for Zr, −0.27 eV for Se and −0.61 eV for S, in equilibrium with solid ZrS₂ from the Materials Project, solid ZrSe₂ from the Materials Project and solid ZrSe₂S from OQMD. The limit depends on how stable solid ZrSe₂S really is, for which only a predicted structure was used.", "In that growth, with the Fermi level at the valence-band top, the formation energies, in the order in which the donors would pin it, are −2.72 eV for interstitial Zr (4+), −1.66 eV for Zr on S (6+), 0.14 eV for the Se vacancy (2+), 0.23 eV for the S vacancy (2+), 1.45 eV for Zr on Se (6+), 1.56 eV for Zr on Se (5+, spin 1/2), 1.68 eV for Zr on S (5+, spin 1/2), 2.67 eV for Zr on Se (4+) and 2.69 eV for Zr on S (4+). Interstitial Zr (4+) has 2 S at 2.59 Å and 4 Se at 2.66 Å.", "n-type limit: −0.79 eV, counted from the conduction-band bottom into the gap, and so inside the band. Only with the Fermi level there would interstitial S (2−) cost nothing. This is with chemical potentials, counted from the elements at 0 K, of −2.79 eV for Zr, −0.96 eV for Se and −1.30 eV for S, in equilibrium with solid ZrS₂ from the Materials Project, solid ZrSe₂ from the Materials Project and solid Zr₅S₈ (structure by analogy). The limit depends on how stable solid Zr₅S₈ really is, for which only a predicted structure was used.", "In that growth, with the Fermi level at the conduction-band bottom, the formation energies, in the order in which the acceptors would pin it, are 1.58 eV for interstitial S (2−), 3.31 eV for the Zr vacancy (4−), 1.74 eV for interstitial Se (2−), 4.07 eV for the Zr vacancy (3−, spin 1/2), 2.31 eV for interstitial Se (−, spin 1/2) and 4.80 eV for S on Zr (2−). Interstitial S (2−) has 3 Zr at 2.55 Å and 3 S at 2.71 Å.", "S on Zr (2+), S on Zr (+), Se on Zr (2+) and Se on Zr (+) are left out, since each doesn't hold that charge here, and takes electrons from the valence band or from distant atoms. Zr on S (2+), Zr on Se (2+), the S vacancy (2−), the S vacancy (−), the Se vacancy (2−), the Se vacancy (−), S on Zr (4−), S on Zr (3−), Se on Zr (2−), Se on Zr (−), Zr on S (2−), Zr on S (−), Zr on Se (2−) and Zr on Se (−) are left out, since each doesn't hold that charge here, and gives electrons to the conduction band or to distant atoms. Whether a defect holds a charge was tested only in PBEsol or r²SCAN, so a state that is left out might be held with the Fermi level between r²SCAN's band edge and HSE06's. The n-type limit lies beyond r²SCAN's own band edge, so such a state could pin the Fermi level sooner. A hole or an electron in a wide orbital that is made of a band's own states is taken to move with that band's edge from r²SCAN to HSE06. The formation energies above include that change, which is 0.36 eV for Zr on S (4+), 0.36 eV for Zr on Se (4+) and 0.24 eV for the Zr vacancy (3−, spin 1/2). Far inside a band, a charge state that wasn't calculated can form first. So may one that the defect doesn't hold at the band's edge. Such a limit can therefore be too hopeful, by up to about 1 eV.", "The remaining notes are on the crystal's structure and ground state.", "At its size, the gap in r²SCAN+rVV10 is typically 20 to 40% too narrow, by our tests, and can be under half the real one."]}, "run_times": {"this_property": ["Our DFT code, r²SCAN single point, 2 runs (12 atoms): 14 s (36 k-points) and 24 s (135 k-points) on 4 vCPUs (AMD EPYC).", "Our DFT code, r²SCAN single point with band energies, 2 runs (12 atoms, 80 k-points): 9 s (bands at 69 k-points) and 15 s (bands at 157 k-points) on 16 vCPUs (AMD EPYC).", "Our DFT code, HSE06 single point with band energies (12 atoms, 60 k-points, bands at 4 k-points): 2.8 min on 16 vCPUs (AMD EPYC).", "Our DFT code, r²SCAN single point with band energies (12 atoms, 81 k-points, bands at 4 k-points): 12 s on 4 vCPUs (AMD EPYC).", "Our DFT code, r²SCAN DFPT Γ-point phonons, permittivity and Born charges with their ground state (12 atoms, 80 k-points, 320-point k-mesh for the density and further k-points of its own for the field's response): 2.5 min on 16 vCPUs (AMD EPYC).", "pydefect, finite-size charge corrections, 96 runs: 2 to 4 s each on 4 vCPUs (AMD EPYC), summing to 4.9 min.", "Its runs, timed or not, include those on the perfect crystal, and any on an element, but not those behind its hull of competing phases."]}}